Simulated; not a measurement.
{"formula": "AgInS2", "space_group": "I-42d", "property": "a calculation that gave no result", "of": "the paramagnet's gap, local moments and mass enhancement, from its d electrons' repulsion", "method": {"name": "DFT+DMFT, starting from the crystal as relaxed in r²SCAN", "program": "Quantum ESPRESSO 7.5", "settings": {"double_counting": "fixed", "kelvin": 600, "anion_u": true}, "in_general": "Dynamical mean-field theory solves open d shells' density–density repulsion by quantum Monte Carlo, without magnetic order, spin–orbit coupling or correlations between atoms. It starts from DFT, with a fixed U lowering anions' p levels. U is from linear response (±0.5 eV), and J 70% of the atom's. Gaps are mostly within 1 eV of measurement (Fe₂O₃'s is nearly doubled), γ within about threefold. Some Mott insulators stay metallic. Its bands are r²SCAN's, or PBEsol's if that loop fails, lets a d count run away or loses a high spin. In our tests its gaps on r²SCAN's and PBEsol's bands differed by up to about 0.8 eV, either way. On r²SCAN's its γ was lower in 9 of 10 metals, typically by 15%, and so further below measurement in 8. On r²SCAN's bands over a third of the high-spin oxides of Mn, Fe and Co didn't settle, and so got no values. On PBEsol's, the fluoride MnF₂'s gap is 2 to 4 eV too narrow. Quantum ESPRESSO gives the bands and U. TRIQS gives the orbitals and lattice sums, and w2dynamics the Monte Carlo, which TRIQS repeats. Our own scripts run the loop, fit the self-energy, and derive gaps, masses and γ."}, "notes": ["Its times may leave out other runs that it had begun."], "structure": {"cell": {"a": 5.897, "c": 11.328}, "sites": [["Ag", "4a", 0, 0, 0], ["In", "4b", 0, 0, 0.5], ["S", "8d", 0.2618, 0.25, 0.125]], "relaxed_in": "r²SCAN", "starting_structure": "a measured one from the Crystallography Open Database"}, "notes_on_the_results": {"notes": ["In PBEsol without spin, the d shell of Ag has under 0.25 states in the nearest 1.5 eV of the filled bands or of the empty ones. That is this method's cut-off, so it finds no open shell to correlate."]}, "run_times": {"this_calculation": ["Quantum ESPRESSO, PBEsol ground state with its orbital projections (8 atoms): 9 s on 16 vCPUs (Intel Xeon)."]}}